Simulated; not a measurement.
{"formula": "BaAu2O4", "space_group": "I4_1/a", "property": "point defect", "of": {"defect": "interstitial Ba"}, "method": {"name": "r²SCAN supercell at one k-point, searched from several starting structures in PBEsol, relaxed in VASP, given its energies by single points in our DFT code, corrected for its size, and set against HSE06's band edges", "program": "VASP 6.6.1 for the supercells' structures, with our DFT code for their energies, our DFT code for the band edges and the permittivity, and pydefect 0.10.1 for the correction", "known_error": "This sort of defect wasn't checked systematically, but donors' levels deeper than 0.1 eV were 0.4 eV from measured ones on average, and anion vacancies' 0.6 eV; formation energies were 0.5 eV off for Schottky and Frenkel pairs, nearly all in halides, and a like calculation of neutral oxygen vacancies was 0.8 eV off. All those tests but the oxygen vacancies' had VASP's energies for the supercells, and not our DFT code's. The cells weren't relaxed again in our DFT code, which would usually change the energies only slightly. A capture's relaxation and emission peak are more sensitive to that."}, "notes": ["Charges from +2 to −2 were calculated, in a supercell of 70 atoms whose images lie 10.3 Å apart. There, at one mean-value k-point, away from Γ, VASP relaxed eleven defect structures with PBEsol, and then, with r²SCAN, the best at each charge that the defect held. A relaxation stops, often at its first step in the second functional, once it is predicted to gain under 4 meV more in the first or 8 meV in the second, and that gain is counted. One that runs out of steps may have up to 50 meV left. The size correction (after Kumagai and Oba) uses a static permittivity of 9.5 to 11.4 by axis.", "The remaining notes are on the crystal's structure and ground state.", "In our tests on compounds of Rh, Ir, Pd, Pt or Au with oxygen or a halogen, the gap in r²SCAN was typically 30 to 50% narrower than HSE06's, which may itself be too wide."], "caution": "Some of these results are doubtful; see the notes after them.", "values": {"host_band_gap_eV": 3.1, "stable_charges": [2, 0], "further_charges_may_be_stable": true, "transition_levels": [{"charges": "+2/0", "above_valence_band_eV": 1.55, "below_conduction_band_eV": 1.55}], "formation_energy_with_fermi_level_at_valence_band_top_eV": {"+2": 2.4, "+1": 4.26, "0": 5.5}, "formation_energy_with_fermi_level_in_mid_gap_eV": 5.5, "growth_for_these_energies": {"chemical_potentials_from_elements_at_0_K_eV": {"Ba": -4.96}, "in_equilibrium_with": ["elemental Au", "solid Ba₂AuO₃ (structure by analogy)"]}, "capture_of_a_carrier": {"charge_before": 1, "captures": "electron", "zero_phonon_line_eV": 1.86, "relaxation_energy_eV": 0.35, "mean_phonon_energy_meV": 39, "huang_rhys_factor": null, "classical_barrier_to_nonradiative_capture_eV": null, "emission_peak_if_radiative_eV": 1.51, "emission_width_at_300_K_eV": 0.34}}, "structure": {"origin_choice": 2, "cell": {"a": 6.472, "c": 10.27}, "sites": [["Ba", "4a", 0, 0.25, 0.125], ["Au", "8d", 0, 0, 0.5], ["O", "16f", 0.1491, 0.0153, 0.3291]], "relaxed_in": "r²SCAN", "starting_structure": "a measured one from the Crystallography Open Database"}, "ground_state": {"method": "r²SCAN", "program": "our DFT code", "energy_above_hull_meV_per_atom": 0, "magnetic_order": "none"}, "notes_on_the_results": {"notes": ["Aligned by the mean electrostatic potential, HSE06's valence-band top lies 0.89 eV below r²SCAN's, and its conduction-band bottom 0.41 eV above r²SCAN's, whose gap is 1.79 eV with the supercell's settings. These values leave out spin–orbit coupling, which narrows the ground state's gap by 0.09 eV. Unless it is said below, a deep level stays put while those edges move, so its depth changes by that edge's shift.", "The formation energies and levels are from single points in our DFT code with r²SCAN, at the same k-point, on the structures that VASP relaxed: the perfect cell's and the defect's at charges of +2, +1, 0, −1 and −2. The elements' energies are our DFT code's too, as the chemical potentials are. The structures, the spins, the orbitals that decide which states count and the relaxation that follows a capture are VASP's. So are r²SCAN's own gap and band edges above, and the energy by which the perfect crystal traps a carrier, which therefore compares only roughly with the energies here.", "The level (+2/0) takes more than one electron at once (negative U), and there the charge +1 lies 0.31 eV higher. At a charge of −1 the electron has a wide orbital made of the band's own states, so that electron's energy is counted from the conduction-band bottom, and moves with it from r²SCAN to HSE06.", "At a charge of +2, it has 5 O at 2.43 to 2.97 Å and 1 Ba at 2.97 Å, and one Ba atom has moved 1.5 Å away from it. At a charge of 0, it has 5 O at 2.42 to 2.73 Å and 1 Au at 2.95 Å, and one Au atom has moved 2.1 Å away from it. At a charge of −1, with one unpaired electron and 42% of the atoms' spin on two Au, it has 5 O at 2.40 to 2.78 Å, and one Au atom has moved 2.5 Å away from it.", "At a charge of −2 it or the atoms near it can rearrange, but the best such structure that was found misses being stable by 0.42 eV where it comes nearest: it has 6 O at 2.52 to 2.95 Å and 2 Au at 2.90 Å, and one Au atom has moved 1.9 Å away from it.", "By these energies the crystal can't form from O₂ at 1000 K and 1 bar (−1.10 eV for O), so the growth that needs the least of that gas is taken, whether or not it is the best. From its element at 0 K, whatever else that would form, it costs 4.96 eV less.", "At a charge of +1 the defect can capture an electron from the conduction-band bottom, which frees 1.86 eV. The atoms then move, and give 0.35 eV to phonons, so the emission peaks at 1.51 eV. Of that relaxation, 0.12 eV is the correction for the cell's size, mostly for the ions' polarisation beyond it. The motion and its forces are only those within the cell. By the forces that set off that motion, the phonons' mean energy is 39 meV. That makes the band 0.27 eV wide at half its height in the cold, and 0.34 eV at 300 K. The classical barrier to capture and the Huang–Rhys factor are too sensitive to the small forces that were left on the initial structure to be given. Any error in HSE06's gap passes into these energies. This capture is at the level (+1/0), 1.24 eV above the valence-band top and 1.86 eV below the conduction-band bottom. That isn't among the levels above, since the state at a charge of +1 misses being stable by 0.31 eV where it comes nearest. In that state, with one unpaired electron and 65% of the atoms' spin on one Au and two O, it has 6 O at 2.40 to 2.85 Å, and one Au atom has moved 1.9 Å away from it. Stiff modes rule the phonons' mean energy, and far softer ones may rule the atoms' motion, so a Huang–Rhys factor made from that energy couldn't be trusted. The electron is taken from its band's edge, though by this method it first traps itself in this crystal, by perhaps 0.21 eV, which would lower the zero-phonon line by as much. In our tests in GaN, this method's emission peaks were 0.15 to 0.9 eV too low.", "At a charge of −1 the defect has more electrons than its kind usually holds. The extra electrons may be trapped on the host's atoms beside it, and no run shows whether they would be lower if trapped far away.", "A charge more negative than 0 would be unusual for this defect, and isn't counted. Whether a charge more negative than 0 is stable isn't known, since that turns on an energy that this method can't give.", "These numbers aren't settled, and are only for information. With the Fermi level at the valence-band top, the formation energy came out at 8.17 eV at a charge of −1 and 11.68 eV at −2. Counted from the valence-band top, the runs put the level (0/−1) at 2.67 eV.", "Only its likeliest places were calculated, so a lower one may have been missed. At a charge of 0 and −1 it has pushed one Au so far that it may have taken that atom's site, and left that atom as the interstitial. The two may then cost less apart. Only the nearest neighbours are listed, so longer bonds may be left out. HSE06 often makes so wide a gap too narrow, by a few tenths of an eV or, in the widest, by over 2 eV, so levels may lie further from one edge or both than is given, and one just inside the true gap may be missed. The edges' error also passes into the formation energies of charged states, and of those with a shallow or localised carrier."]}, "run_times": {"this_property": ["Our DFT code, r²SCAN single point, 7 runs: from 10 s (14 atoms, 4×4×4 k-mesh) to 2.2 min (71 atoms, 1 k-point, spin-polarised, charged cell) on 4 vCPUs, summing to 7.0 min.", "Our DFT code, HSE06 single point with band energies (14 atoms, 4×4×4 k-mesh, bands at 2 k-points): 59 s on 16 vCPUs (AMD EPYC).", "Our DFT code, r²SCAN single point with band energies (14 atoms, 5×5×5 k-mesh, bands at 4 k-points): 13 s on 4 vCPUs (AMD EPYC).", "Our DFT code, r²SCAN DFPT Γ-point phonons, permittivity and Born charges with their ground state (14 atoms, 75 k-points, further k-points of its own for the field's response): 1.7 min on 4 vCPUs (Intel Xeon Platinum 8375C).", "pydefect, finite-size charge corrections, 16 runs: 2 to 4 s each on 4 vCPUs (AMD EPYC), summing to 38 s.", "Its runs, timed or not, include those on the perfect crystal, and any on an element, but not those behind its hull of competing phases."]}}